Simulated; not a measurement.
{"formula": "RbSCl3", "space_group": "P-1", "property": "effective masses", "method": {"name": "r²SCAN+rVV10 without spin–orbit coupling or phonons, as the bare bands' conductivity masses, averaged over each edge's carriers at 300 K", "program": "The DFT code and BoltzTraP2 26.3.1"}, "notes": ["A carrier's mass is the harmonic mean over directions.", "The distance to the next band is the least at one k-point, among the states within 0.1 eV of the edge.", "Coordinates of k are in the reciprocal axes of the conventional cell.", "The remaining notes are on the crystal's structure and ground state.", "The gap of a halide in r²SCAN+rVV10 is typically 25 to 35% too narrow, by our tests."], "caution": "Some of these results are doubtful; see the notes after them.", "values": {"electron_mass_mₑ": 3.2, "electron_masses_by_direction_mₑ": {"at 16° from [110]": 1.2, "at 9° from [1−11]": 17, "at 15° from [011]": 19}, "electron_density_of_states_mass_mₑ": 8.9, "effective_density_of_conduction_states_at_300_K_per_cm3": 6.6e+20, "conduction_bottom_at": "near k = (0.3, −0.45, 0.16)", "distance_to_the_next_conduction_band_eV": 0.12, "hole_mass_mₑ": 3.5, "hole_masses_by_direction_mₑ": {"at 13° from [10−1]": 2.2, "at 12° from the normal to the ac plane": 4.2, "at 25° from [101]": 5.6}, "hole_density_of_states_mass_mₑ": 3.3, "effective_density_of_valence_states_at_300_K_per_cm3": 1.5e+20, "valence_top_at": "zone-boundary point k = (0, 0.5, −0.5)", "distance_to_the_next_valence_band_eV": 0.26}, "structure": {"cell": {"a": 5.833, "b": 6.393, "c": 8.131, "alpha": 96.39, "beta": 101.77, "gamma": 96.55}, "sites": [["Rb", "2i", 0.2069, 0.263, 0.3446], ["S", "2i", 0.4842, 0.1531, 0.7483], ["Cl", "2i", 0.2322, 0.0909, 0.8961], ["Cl", "2i", 0.243, 0.7856, 0.488], ["Cl", "2i", 0.2852, 0.6149, 0.0805]], "relaxed_in": "r²SCAN+rVV10", "starting_structure": "a calculated one from the Alexandria database"}, "ground_state": {"method": "r²SCAN+rVV10", "program": "dft", "energy_above_hull_meV_per_atom": 110, "magnetic_order": "none"}, "notes_on_the_results": {"notes": ["The remaining notes are on the crystal's structure and ground state.", "The crystal's relaxation moved far from the starting structure.", "The crystal's strongest bonds, judged by their lengths, formed layers before its relaxation, and now form a three-dimensional network."], "on_the_method": {"known_error": "We have no test on bands as narrow as its electrons' and holes', whose masses depend strongly on the functional, and whose real carriers often hop as small polarons."}}, "run_times": {"this_property": ["r²SCAN+rVV10 single point with band energies, 5 runs (10 atoms, 40 k-points): from 7 s (bands at 99 k-points) to 13 s (bands at 320 k-points) on 16 vCPUs, summing to 52 s.", "r²SCAN+rVV10 single point with band energies (10 atoms, 40 k-points, bands at 1 k-point): 17 s on 4 vCPUs (Intel Xeon).", "BoltzTraP2, band interpolation and Boltzmann transport (10 atoms, 4 bands, 632 irreducible k-points): 6 s on 4 vCPUs (AMD EPYC).", "Together these used 15 vCPU-minutes."]}}